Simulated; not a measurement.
{"formula": "ErMoB3", "space_group": "P2_1/m", "property": "orbital make-up of the electronic states", "method": {"name": "r²SCAN, with Löwdin's projections of the states", "program": "our DFT code", "known_error": "In our tests on 61 crystals, our DFT code and VASP agreed within 0.05 eV on a centre and 1 point on a share nine times in ten, but another choice of orbitals often changes a share by 10 to 60% of itself, and typically moves a centre by 0.1 eV, or by 0.3 for an early metal's d and 0.7 for a metal's p."}, "notes": ["Our DFT code projects the states on free atoms' orbitals, made orthogonal by Löwdin's method, and our own script averages over energy, so counts and shares are approximate.", "A shell's centre is the mean energy of the middle 80% of its filled states, over all its element's atoms, and its marks are the means around their 10% and 90% points. Its count includes its share of the bonds, so a formally empty shell has one too.", "Energies are from the Fermi level, and states are counted down to −17 eV. A shell may have gaps between its marks, so its centre is a mean and needn't be a level. Weight in a distant band can pull a mark far out, and the centre too.", "Densities of states are of both spins, and are converged to about 5%, except beside narrow peaks and in dips. Those at the Fermi level are averaged over about 0.1 eV, so beside a steep edge they take in its tail.", "The rest of the states lies in shells that aren't named, such as most elements' outer s, or in no orbital, as between the atoms. Most metals' empty p shells aren't projected on, so their neighbours' counts and shares take in part of that weight.", "The d shell of Er is wide enough to take in part of the neighbours' states, so its weight in the filled states and at the Fermi level can be too high.", "The remaining notes are on the crystal's structure and ground state.", "Er is calculated as trivalent, with its 4f electrons held in the core, so their moment and levels are left out. Its PAW file is pslibrary's, regenerated with an added f projector that was set by agreement with VASP."], "values": {"filled_shells": {"Er 5d": {"electrons_per_atom": 2.1, "centre_eV": -3.1, "lower_mark_eV": -9.0, "upper_mark_eV": -0.6}, "Mo 4d": {"electrons_per_atom": 5.1, "centre_eV": -3.36, "lower_mark_eV": -7.8, "upper_mark_eV": -0.8}, "B 2p": {"electrons_per_atom": 2.4, "centre_eV": -4.74, "lower_mark_eV": -9.2, "upper_mark_eV": -2.0}}, "states_at_the_fermi_level_per_eV_per_atom": 0.2, "mean_states_per_eV_per_atom_in_ranges_from_the_fermi_level": {"−1.5 to 0 eV": 0.29, "−0.3 to 0 eV": 0.21, "0 to 0.3 eV": 0.27, "0 to 1.5 eV": 0.3}, "shares_at_the_fermi_level_percent": {"Mo 4d": 49, "Er 5d": 25, "B 2p": 20, "the rest": 5}, "states_at_the_fermi_level_per_eV_per_atom_of_its_element": {"Er 5d": 0.26, "Mo 4d": 0.51, "B 2p": 0.069}}, "structure": {"cell": {"a": 5.393, "b": 3.146, "c": 6.799, "beta": 101.81}, "sites": [["Er", "2e", 0.1759, 0.25, 0.2098], ["Mo", "2e", 0.3111, 0.25, 0.7206], ["B", "2e", 0.5833, 0.25, 0.0242], ["B", "2e", 0.5876, 0.25, 0.5043], ["B", "2e", 0.9163, 0.25, 0.5071]], "relaxed_in": "r²SCAN", "starting_structure": "a measured one from the Crystallography Open Database"}, "ground_state": {"method": "r²SCAN", "program": "our DFT code", "energy_above_hull_meV_per_atom": 0, "magnetic_order_without_4f_moments": "none"}, "notes_on_the_results": {"notes": ["Within 1.5 eV of the Fermi level the density of states, per eV and atom and averaged over about 0.1 eV, is highest (0.36) at the lower end of that range. Within 1.5 eV of the Fermi level it is lowest (0.20) at −0.05 eV."]}, "run_times": {"this_property": ["Our DFT code, r²SCAN single point with density of states (10 atoms, 462 k-points, 2,730-point k-mesh for the density of states): 19 s on 16 vCPUs (AMD EPYC)."]}}